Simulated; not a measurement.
{"formula": "Ba3CrN3", "space_group": "P6_3/m", "property": "relaxed structure and formation energy", "method": {"name": "r²SCAN", "program": "dft", "known_error": "On compounds other than oxides and halides in our tests, it missed measured formation enthalpies by 0.06 eV per atom and volumes by 1.6% on average. Its competing phases and elements may have used any of our builds. Put on one zero, their energies agreed within 0.13 meV per atom in nine of ten, but about one magnetic run in fifty ended in another state."}, "notes": ["A learned potential took the relaxation's first steps, and DFT finished it. No distortion of lower symmetry was looked for, except any that an order of spins or orbitals brings, so the crystal may be unstable against one.", "The hull is built from a list of measured and predicted phases of these elements, in the same method. Most of those were relaxed by a learned potential and then loosely by DFT, which in a few left the potential's cell as it was.", "In our tests the cohesive energies of 22 transition metals missed by 0.4 eV per atom on average, and a compound carries its elements' errors in proportion.", "The states at the Fermi level are averaged over about 0.1 eV.", "The formation energy is relative to bcc Ba, antiferromagnetic bcc Cr and N₂ molecules."], "caution": "Some of these results are doubtful; see the notes after them.", "structure": {"cell": {"a": 8.345, "c": 5.44}, "sites": [["Ba", "6h", 0.3616, 0.0794, 0.25], ["Cr", "2c", "1/3", "2/3", 0.25], ["N", "6h", 0.1354, 0.6801, 0.25]], "relaxed_in": "r²SCAN", "before_relaxation": {"source": "a calculated one from the Materials Project", "space_group": "P6_3/m", "cell": {"a": 8.338, "c": 5.497}, "sites": [["Ba", "6h", 0.3611, 0.0811, 0.25], ["Cr", "2c", "1/3", "2/3", 0.25], ["N", "6h", 0.1351, 0.6815, 0.25]]}}, "values": {"formation_energy_eV_per_atom": -0.94, "energy_above_hull_meV_per_atom": 0, "cohesive_energy_eV_per_atom": 4.36, "band_gap_eV": 0.0, "states_at_fermi_level_per_eV_per_atom": 0.12, "unenhanced_sommerfeld_coefficient_mJ_per_K2_per_mol_of_atoms": 0.27, "density_g_per_cm3": 5.12, "volume_Å3_per_atom": 23.43, "magnetic_order": "none", "dimensions_of_bonding": 3, "is_polar": false, "nearest_neighbours_Å": {"Cr–N": 1.71, "Ba–N": 2.8}, "neighbours": {"Ba": "5 N (4 at 2.80 to 2.89 and 1 at 3.32 Å) and 1 Cr at 3.33 Å", "Cr": "3 N at 1.71 Å [CrN₃ trigonal plane]", "N": "1 Cr at 1.71 Å and 5 Ba (4 at 2.80 to 2.89 and 1 at 3.32 Å)"}, "shortest_distances_of_other_pairs_Å": {"Ba–Ba": 3.87}, "lowest_mixture_of_other_formulas": [{"formula": "Ba2CrN3", "space_group": "P-1", "share_of_atoms": 0.857, "formation_energy_eV_per_atom": -1.045, "structure_is_by_analogy": true}, {"formula": "Ba", "share_of_atoms": 0.143}], "energy_above_that_mixture_meV_per_atom": -44}, "notes_on_the_results": {"notes": ["Through its 5 N, Ba shares edges with 6 Ba and 1 Cr, and corners with 8 Ba (Ba–N–Ba 82 to 178°) and 3 Cr. Through its 3 N, Cr shares edges with 3 Ba, and corners with 9 Ba.", "Learned potentials relaxed some other structures of this formula and put them higher, and DFT didn't calculate them. The nearest is in space group Cmcm, and is estimated to lie about 100 meV per atom higher.", "The relaxed crystal is itself among the listed phases, one from the Materials Project, and the Materials Project or the COD lists a sample in its space group.", "No lower state came from starting with parallel or opposed spins.", "It has no gap, as the valence and conduction bands overlap, by at least 0.30 eV.", "Its bands, in r²SCAN, touch or overlap only slightly, and that functional can close a real gap."]}, "run_times": {"relaxation_and_ground_state": ["r²SCAN single point, 5 runs (14 atoms): from 10 s (175 k-points, light settings) to 43 s (96 k-points, spin-polarised, light settings) on 4 vCPUs (AMD EPYC), summing to 1.8 min.", "r²SCAN single point, 5 runs: from 8 s (14 atoms, 324 k-points) to 29 s (28 atoms, 48 k-points, spin-polarised, light settings) on 16 vCPUs (AMD EPYC), summing to 68 s.", "r²SCAN relaxation, 2 runs (14 atoms): 8 s (96 k-points, 5 steps) and 9 s (175 k-points, 3 steps) on 16 vCPUs (AMD EPYC).", "r²SCAN single point with band energies, 2 runs (14 atoms, 175 k-points): 13 s (bands at 98 k-points) and 19 s (bands at 280 k-points) on 16 vCPUs (AMD EPYC).", "r²SCAN single point with band energies (14 atoms, 175 k-points, bands at 10 k-points): 21 s on 4 vCPUs (AMD EPYC).", "Together these used 40 vCPU-minutes."]}}